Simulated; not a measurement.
{"formula": "BaAuSF", "space_group": "Cmme", "property": "point defect", "of": {"defect": "Cl on S's site"}, "method": {"name": "r²SCAN supercell at one k-point, searched from several starting structures in PBEsol, relaxed in VASP, given its energies by single points in our DFT code, corrected for its size, and set against HSE06's band edges", "program": "VASP 6.6.1 for the supercells' structures, with our DFT code for their energies, our DFT code for the band edges and the permittivity, and pydefect 0.10.1 for the correction", "known_error": "Twenty donors' levels were 0.15 eV from measured ones on average, but the seven deeper than 0.1 eV were 0.4 off and the worst 1.4; formation energies were 0.5 eV off for Schottky and Frenkel pairs, nearly all in halides, and a like calculation of neutral oxygen vacancies was 0.8 eV off. All those tests but the oxygen vacancies' had VASP's energies for the supercells, and not our DFT code's. The cells weren't relaxed again in our DFT code, which would usually change the energies only slightly."}, "notes": ["Charges from +1 to −1 were calculated, in a supercell of 48 atoms whose images lie 9.9 Å apart. There, at one mean-value k-point, away from Γ, VASP relaxed eleven defect structures with PBEsol, and then, with r²SCAN, the best at each charge that the defect held. A relaxation stops, often at its first step in the second functional, once it is predicted to gain under 4 meV more in the first or 8 meV in the second, and that gain is counted. One that runs out of steps may have up to 50 meV left. The size correction (after Kumagai and Oba) uses a static permittivity of 10.0 to 11.9 by axis.", "Cl₂ and F₂ are taken as no richer than at 1000 K and 1 bar, and all else is at 0 K.", "Only the nearest neighbours are listed, so longer bonds may be left out.", "The remaining notes are on the crystal's structure and ground state.", "In our tests on compounds of Rh, Ir, Pd, Pt or Au with oxygen or a halogen, the gap in r²SCAN was typically 30 to 50% narrower than HSE06's, which may itself be too wide.", "With spin–orbit coupling a gap in r²SCAN is usually too narrow, so it needn't be nearer the real one than the gap without."], "caution": "Some of these results are doubtful; see the notes after them.", "structure": {"cell": {"a": 6.247, "b": 6.217, "c": 9.185}, "sites": [["Ba", "4g", 0, 0.25, 0.3389], ["Au", "4e", 0.25, 0.25, 0], ["S", "4g", 0, 0.25, 0.8078], ["F", "4b", 0.25, 0, 0.5]], "relaxed_in": "r²SCAN", "starting_structure": "a guess, made by putting other elements into another crystal's structure, and relaxing or resizing it with learned potentials"}, "values": {"host_band_gap_eV": 2.36, "stable_charges": null, "transition_levels": [{"charges": "+1/0", "above_valence_band_eV": null, "below_conduction_band_eV": null}, {"charges": "0/-1", "above_valence_band_eV": null, "below_conduction_band_eV": null}], "formation_energy_with_fermi_level_at_valence_band_top_eV": {"+1": 1.3, "0": null, "-1": 3.27}, "formation_energy_with_fermi_level_in_mid_gap_eV": null, "growth_for_these_energies": {"favours_the_defect": "most", "chemical_potentials_from_elements_at_0_K_eV": {"Cl": -2.13, "S": -0.34}, "in_equilibrium_with": ["elemental Au", "solid BaClF from the Materials Project"]}}, "ground_state": {"method": "r²SCAN", "program": "our DFT code", "energy_above_hull_meV_per_atom": 0, "magnetic_order": "none"}, "notes_on_the_results": {"notes": ["Aligned by the mean electrostatic potential, HSE06's valence-band top lies 0.37 eV below r²SCAN's, and its conduction-band bottom 0.08 eV above r²SCAN's, whose gap is 1.91 eV with the supercell's settings. These values leave out spin–orbit coupling, which narrows the ground state's gap by 0.19 eV. Unless it is said below, a deep level stays put while those edges move, so its depth changes by that edge's shift.", "The formation energies and levels are from single points in our DFT code with r²SCAN, at the same k-point, on the structures that VASP relaxed: the perfect cell's and the defect's at charges of +1, 0 and −1. The elements' energies are our DFT code's too, as the chemical potentials are. The structures, the spins, the orbitals that decide which states count and the trapped hole's binding are VASP's. So are r²SCAN's own gap and band edges above.", "The level (0/−1) isn't settled: at a charge of 0, the search for a trapped hole found only one that has at most a quarter of its orbital on any one atom, and whose depth this method can't give. Such a carrier can still be a small polaron that one atom shares with its neighbours. By r²SCAN or r²SCAN+rVV10, with the self-interaction taken out, most that we examined had over two thirds of their orbital on seven atoms. Whatever that state's energy, the charges +1 and −1 cross 0.99 eV above the valence-band top and 1.37 eV below the conduction-band bottom, so the acceptor level is at least that deep. The charge of +1 may not be stable at all, since the state at a charge of 0 may lie lower.", "At a charge of +1, it has 2 Au at 2.45 Å and 4 Ba at 3.44 Å, where S had 2 Au at 2.36 Å and 4 Ba at 3.39 Å. At a charge of −1, it has 4 F at 3.01 Å, 5 Ba at 3.11 to 3.31 Å and 2 Au at 3.30 to 3.35 Å, where S had 2 Au at 2.36 Å, and lies 1.0 Å off the site.", "These further numbers aren't settled. A state at a charge of 0 isn't counted, since a carrier might trap itself more deeply. If it is counted, then by r²SCAN's own states, at +1, 0 and −1, the metastable (0/−1) lies 0.91 eV above the valence-band top. At a charge of 0 the search for a trapped hole found one that is bound by 1.01 eV, but only 24% of it lies on its leading atom. The distortion that traps the hole costs 0.58 eV, so that its light would peak at 0.76 eV.", "There is only a bound on the energy at a charge of 0, so the levels on either side aren't settled, and nor is the energy in mid-gap.", "These numbers aren't settled, and are only for information. The charges that came out stable are +1 and −1. With the Fermi level at the valence-band top, the formation energy came out at 3.22 eV or less at a charge of 0. A bound isn't a run's energy, but that of the next charge with a weakly bound carrier added. Counted from the valence-band top, the runs put the level (+1/−1) at 0.99 eV. In mid-gap the formation energy came out at 2.09 eV."]}, "run_times": {"this_property": ["Our DFT code, HSE06 single point with band energies (8 atoms, 75 k-points, bands at 2 k-points): 29 s on 16 vCPUs (AMD EPYC).", "Our DFT code, r²SCAN single point with band energies (8 atoms, 128 k-points, bands at 4 k-points): 15 s on 4 vCPUs (Intel Xeon).", "Our DFT code, r²SCAN DFPT Γ-point phonons, permittivity and Born charges with their ground state (8 atoms, 72 k-points, further k-points of its own for the field's response): 55 s on 16 vCPUs (AMD EPYC).", "pydefect, finite-size charge corrections, 15 runs: 2 s each on 4 vCPUs (Intel Xeon), summing to 30 s.", "Our DFT code, r²SCAN single point, 4 runs (48 atoms, 1 k-point): from 19 s to 64 s (spin-polarised) on 4 vCPUs (Intel Xeon), summing to 2.4 min.", "Its runs, timed or not, include those on the perfect crystal, and any on an element, but not those behind its hull of competing phases."]}}